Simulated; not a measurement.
{"material": "amorphous SiO₂/largely crystalline HfO₂ with an oxide layer of Ag, at 10.9×10¹⁴ cations/cm²", "family": "thinner and thicker dipole layers between amorphous silica and largely crystalline hafnia", "design": {"dopant": "Ag", "codopant": null, "share": 50, "cations": 12}, "added_cations_1e14_per_cm2": {"Ag": 10.88}, "method": "Learned potentials made this structure. NEP89 quenched the two films, and PET-MAD relaxed them, and then, with every mass set to 25 u, melted the middle of the stack at 5000 K, held it at 3200 K for 4.5 ps, cooled it to 1400 K in 9 ps and then to 100 K, and relaxed it. r²SCAN at 500 eV (PAW, Γ point, dipole correction) then relaxed it for up to 12 steps, towards 0.12 eV/Å. Atoms tagged 0 stayed where the potentials put them, and those tagged 2 moved as one body. The undoped stacks' and crystalline oxides' values were calculated beforehand in the DFT code, with the same PAW files. A threshold shift is the vacuum step of a blank, which is the same stack with a layer of HfO₂, less this stack's. The blank's layer has as many cations as this one. What HSE06 adds to the blank is taken from a blank with eight. No cell was tested for whether bonds still join the silica to the hafnia.", "check_against_measurements": "At this dose the method failed its check. With La, Al and Y, mean shifts from the blank were 0.37 V off, where predicting no shift gives 0.29, though the three came out in the measured order. From the stack with no layer, which wasn't the check's zero, they were 0.20 V off. The measured values were interpolated or scaled from other doses, and the other elements and quantities are unchecked at this one. No measured shift was compared for Ag.", "limits": "There is no silicon channel, gate metal or fixed charge, and the layer was put at the interface by hand. The potentials have no explicit long-range electrostatics. PET-MAD's energies favour large dipoles more than r²SCAN's do, so it probably exaggerates differences between layers. The slab's free faces can set its gap. The melt's height is fixed by an assumed volume for each oxide, which the added thickness mostly repeats.", "note": "This is one small glass. Its step scatters from glass to glass by 0.6 to 1.2 V, depending on the layer, so only the mean of many is a prediction. A state's shares are as the DFT code divides it among the atoms, and another division would give other shares.", "zero_of_the_shifts": "The blank only adds HfO₂ to HfO₂, which should shift nothing, yet its vacuum step lies 0.41 ± 0.05 V from that of the stack with no layer, for an unknown cause. So the zero of these shifts is unsure by about that much, and those from the blank were mostly more negative than the measured ones.", "threshold_shift_of_all_cells_V": {"mean": -1.134, "standard_error": 0.082, "cells": 111, "mean_from_the_stack_with_no_layer": -0.73}, "r2SCAN": {"vacuum_step_hafnia_less_silica_eV": 0.283, "slab_gap_eV": 0.653, "highest_filled_state_shares": {"O": 0.43, "Si": 0.0, "Hf": 0.04, "Ag": 0.53}, "lowest_empty_state_shares": {"O": 0.34, "Si": 0.03, "Hf": 0.01, "Ag": 0.61}, "threshold_shift_V": -2.038, "largest_force_left_eV_per_angstrom": 0.803, "dopants": {"Ag": {"effective_coordination_number": 2.54, "oxygen_bond_angstrom": 2.252, "share_of_its_oxygens_on_Si": 0.35, "share_of_its_oxygens_on_Hf": 0.75}}, "Si_O_Si_bridges": 44, "oxygens_on_one_Si": 8, "O_O_bonds": 0}, "structure_from_the_learned_potentials": {"cell_angstrom": [10.5, 10.5, 29.0], "elements": "O O O O O O O O O Si O O Si Si O Si Si Si O O O O O O O Si O O O O O Si O O O O O O O O O O Si Si Si O Si O O O Si O O O Si Si O O Si Si Si O Si O Si Si O O Si O Si Si O Hf O O Hf Hf Hf O O Hf Hf O O O O Hf O O O O Hf Hf Hf Hf Hf O O O O Hf Hf O O O Hf O Hf O O O Hf Hf O O Hf O O Hf O Hf O O O Hf Hf O O O O O O Hf O O O O O O O O O O Ag Ag Ag Ag O O Ag Ag O O O Ag Ag Ag Ag Ag Ag O", "tags": "011011101101010001010010001001110010000111001101111111010001000001001111211122121221111211221111112221122222122211212222221212211111221222121111111111111111111111", "positions_angstrom": [[2.528, 2.356, 7.57], [1.072, 5.999, 10.419], [3.423, 0.734, 16.761], [9.384, 2.866, 5.298], [0.563, 1.334, 12.019], [2.478, 3.174, 12.275], [0.093, 8.242, 9.835], [5.701, 1.542, 7.956], [3.44, 8.783, 16.301], [1.495, 7.423, 9.744], [9.777, 0.232, 5.567], [0.034, 3.876, 11.517], [1.121, 2.605, 8.344], [7.024, 1.876, 11.877], [4.651, 5.591, 5.028], [5.046, 5.304, 8.182], [5.757, 1.38, 6.343], [9.252, 9.074, 9.507], [10.267, 6.33, 7.383], [8.509, 1.456, 12.412], [6.161, 8.542, 7.685], [0.676, 4.146, 8.188], [4.443, 7.268, 12.627], [8.3, 8.687, 6.016], [2.06, 7.514, 8.168], [2.782, 2.344, 5.952], [3.8, 9.843, 11.939], [6.246, 7.569, 5.242], [6.214, 5.723, 7.15], [2.726, 7.951, 10.621], [9.215, 10.246, 10.629], [10.15, 5.366, 10.98], [2.756, 3.814, 5.264], [6.211, 10.37, 5.868], [6.955, 2.268, 10.27], [10.495, 1.789, 7.503], [9.468, 9.701, 8.022], [2.093, 6.323, 5.859], [4.251, 1.66, 5.73], [5.513, 9.168, 10.136], [1.414, 2.303, 9.882], [7.844, 8.134, 9.632], [6.706, 8.83, 6.188], [8.045, 3.649, 5.884], [3.269, 8.279, 12.122], [4.525, 0.151, 14.671], [3.29, 5.213, 5.846], [6.167, 0.474, 12.019], [6.419, 3.121, 12.717], [5.368, 6.599, 9.274], [0.837, 9.099, 13.996], [5.26, 3.927, 9.115], [4.563, 1.298, 10.186], [0.072, 8.202, 15.083], [1.117, 7.121, 6.897], [3.186, 10.175, 15.524], [1.428, 1.684, 5.303], [7.371, 4.934, 5.056], [9.78, 4.975, 8.149], [1.172, 2.721, 11.44], [6.162, 5.963, 5.545], [6.855, 2.518, 5.907], [9.676, 9.382, 6.451], [8.59, 4.231, 7.324], [10.389, 1.69, 5.871], [6.212, 8.049, 9.194], [3.717, 4.89, 7.377], [0.492, 8.458, 6.206], [4.999, 10.441, 11.02], [9.216, 5.24, 9.63], [5.593, 2.32, 9.361], [9.725, 0.441, 12.02], [3.495, 9.132, 23.972], [3.291, 4.372, 18.235], [7.086, 10.126, 16.457], [1.44, 0.407, 18.252], [1.746, 2.732, 23.542], [1.746, 7.981, 23.54], [7.403, 4.193, 17.414], [6.998, 6.692, 23.908], [3.496, 2.822, 19.481], [3.495, 5.317, 22.441], [5.246, 7.98, 23.54], [6.724, 7.93, 19.435], [9.272, 3.495, 17.035], [6.212, 2.659, 16.577], [10.483, 5.546, 20.241], [10.5, 0.067, 22.441], [8.872, 8.382, 18.293], [8.95, 0.443, 18.288], [10.494, 3.882, 23.965], [5.245, 9.447, 22.152], [1.773, 6.967, 19.811], [1.795, 1.758, 19.735], [5.297, 6.509, 19.798], [10.482, 9.511, 18.873], [10.491, 4.353, 18.497], [7.061, 5.616, 20.399], [10.497, 6.693, 23.908], [3.497, 1.442, 23.914], [1.747, 4.196, 22.15], [5.526, 0.825, 16.431], [7.226, 9.668, 18.533], [8.748, 9.451, 22.148], [1.748, 1.47, 21.96], [8.749, 6.722, 21.954], [8.746, 2.73, 23.535], [10.497, 9.134, 23.966], [8.738, 1.672, 19.884], [6.993, 3.88, 23.961], [5.243, 1.468, 21.954], [6.997, 1.441, 23.905], [8.679, 6.877, 19.799], [3.278, 9.701, 18.463], [5.246, 6.719, 21.957], [7.196, 5.415, 15.652], [5.244, 2.731, 23.535], [8.745, 4.199, 22.147], [8.752, 1.471, 21.952], [10.496, 5.316, 22.44], [1.749, 6.718, 21.957], [6.996, 0.064, 22.439], [8.747, 5.609, 18.249], [3.496, 3.883, 23.968], [5.295, 10.35, 18.218], [6.995, 5.316, 22.44], [3.496, 0.065, 22.446], [1.749, 10.282, 14.744], [3.796, 7.93, 19.427], [3.153, 0.18, 20.206], [1.612, 8.422, 18.375], [1.651, 5.666, 18.245], [1.749, 9.445, 22.148], [8.747, 7.983, 23.536], [7.261, 0.213, 20.265], [3.496, 6.691, 23.912], [10.496, 1.441, 23.912], [5.244, 4.197, 22.146], [10.492, 0.335, 20.389], [6.997, 9.132, 23.965], [1.587, 3.156, 17.978], [7.543, 3.033, 19.096], [3.417, 5.512, 20.212], [1.956, 8.307, 13.102], [7.968, 4.795, 13.44], [2.696, 4.029, 14.264], [5.754, 6.623, 14.431], [3.735, 1.645, 13.244], [9.326, 6.125, 12.122], [10.47, 8.029, 20.243], [0.086, 1.624, 16.709], [8.919, 6.719, 15.352], [5.319, 5.147, 18.268], [10.429, 2.852, 19.858], [10.124, 9.788, 13.1], [5.598, 2.484, 19.939], [3.38, 6.694, 16.071], [7.312, 7.073, 11.94], [8.94, 9.489, 15.702], [5.039, 5.046, 12.163], [5.382, 3.773, 14.766], [3.456, 4.581, 16.145]]}, "structure_after_r2SCAN": {"cell_angstrom": [10.5, 10.5, 29.0], "elements": "O O O O O O O O O Si O O Si Si O Si Si Si O O O O O O O Si O O O O O Si O O O O O O O O O O Si Si Si O Si O O O Si O O O Si Si O O Si Si Si O Si O Si Si O O Si O Si Si O Hf O O Hf Hf Hf O O Hf Hf O O O O Hf O O O O Hf Hf Hf Hf Hf O O O O Hf Hf O O O Hf O Hf O O O Hf Hf O O Hf O O Hf O Hf O O O Hf Hf O O O O O O Hf O O O O O O O O O O Ag Ag Ag Ag O O Ag Ag O O O Ag Ag Ag Ag Ag Ag O", "tags": "011011101101010001010010001001110010000111001101111111010001000001001111211122121221111211221111112221122222122211212222221212211111221222121111111111111111111111", "positions_angstrom": [[2.528, 2.356, 7.57], [0.998, 5.982, 10.366], [3.191, 0.874, 16.471], [9.384, 2.866, 5.298], [0.445, 1.33, 11.957], [2.311, 3.254, 12.185], [0.062, 8.268, 9.851], [5.701, 1.542, 7.956], [3.115, 8.894, 16.005], [1.444, 7.416, 9.734], [9.777, 0.232, 5.567], [-0.134, 3.847, 11.405], [1.121, 2.605, 8.344], [6.937, 1.917, 11.862], [4.651, 5.591, 5.028], [5.046, 5.304, 8.182], [5.757, 1.38, 6.343], [9.206, 9.065, 9.487], [10.267, 6.33, 7.383], [8.411, 1.464, 12.391], [6.161, 8.542, 7.685], [0.676, 4.146, 8.188], [4.382, 7.348, 12.577], [8.3, 8.687, 6.016], [2.06, 7.514, 8.168], [2.782, 2.344, 5.952], [3.687, 9.873, 11.819], [6.246, 7.569, 5.242], [6.214, 5.723, 7.15], [2.682, 7.919, 10.596], [9.086, 10.308, 10.523], [10.066, 5.381, 10.947], [2.756, 3.814, 5.264], [6.211, 10.37, 5.868], [6.93, 2.255, 10.243], [10.495, 1.789, 7.503], [9.468, 9.701, 8.022], [2.093, 6.323, 5.859], [4.251, 1.66, 5.73], [5.51, 9.204, 10.107], [1.38, 2.279, 9.864], [7.837, 8.125, 9.585], [6.706, 8.83, 6.188], [8.045, 3.649, 5.884], [3.198, 8.314, 12.084], [4.297, 0.203, 14.393], [3.29, 5.213, 5.846], [6.069, 0.523, 12.015], [6.364, 3.199, 12.634], [5.361, 6.597, 9.274], [0.703, 9.143, 13.858], [5.255, 3.929, 9.103], [4.516, 1.321, 10.151], [-0.1, 8.307, 14.961], [1.117, 7.121, 6.897], [2.942, 10.31, 15.259], [1.428, 1.684, 5.303], [7.371, 4.934, 5.056], [9.78, 4.975, 8.149], [1.033, 2.726, 11.388], [6.162, 5.963, 5.545], [6.855, 2.518, 5.907], [9.676, 9.382, 6.451], [8.59, 4.231, 7.324], [10.389, 1.69, 5.871], [6.216, 8.059, 9.203], [3.717, 4.89, 7.377], [0.492, 8.458, 6.206], [4.944, 10.453, 10.988], [9.143, 5.278, 9.589], [5.569, 2.322, 9.352], [9.597, 0.469, 11.913], [3.179, 9.184, 23.64], [2.986, 4.423, 17.975], [6.808, 10.128, 16.09], [1.144, 0.451, 17.905], [1.43, 2.783, 23.21], [1.43, 8.032, 23.207], [7.03, 4.249, 17.2], [6.682, 6.743, 23.576], [3.172, 2.887, 19.241], [3.179, 5.368, 22.109], [4.93, 8.031, 23.208], [6.454, 7.968, 19.099], [8.967, 3.586, 16.674], [5.97, 2.71, 16.273], [10.172, 5.607, 19.898], [10.183, 0.119, 22.109], [8.598, 8.404, 17.914], [8.658, 0.479, 17.941], [10.178, 3.934, 23.633], [4.929, 9.499, 21.82], [1.444, 7.002, 19.485], [1.479, 1.799, 19.412], [5.005, 6.569, 19.482], [10.195, 9.553, 18.533], [10.192, 4.382, 18.166], [6.77, 5.663, 20.056], [10.181, 6.744, 23.576], [3.181, 1.494, 23.582], [1.43, 4.248, 21.818], [5.285, 0.884, 16.125], [6.936, 9.698, 18.216], [8.432, 9.502, 21.816], [1.432, 1.521, 21.628], [8.433, 6.773, 21.622], [8.43, 2.781, 23.203], [10.181, 9.186, 23.634], [8.468, 1.684, 19.571], [6.677, 3.932, 23.629], [4.927, 1.52, 21.622], [6.681, 1.492, 23.573], [8.379, 6.928, 19.49], [2.996, 9.749, 18.159], [4.93, 6.77, 21.624], [6.892, 5.494, 15.44], [4.928, 2.782, 23.203], [8.429, 4.251, 21.815], [8.436, 1.523, 21.62], [10.179, 5.367, 22.108], [1.432, 6.77, 21.624], [6.68, 0.116, 22.107], [8.453, 5.672, 17.912], [3.18, 3.935, 23.635], [5.032, 10.379, 17.874], [6.679, 5.368, 22.108], [3.18, 0.117, 22.113], [1.51, 10.439, 14.474], [3.536, 7.993, 19.081], [2.85, 0.233, 19.873], [1.33, 8.462, 18.076], [1.326, 5.715, 17.913], [1.433, 9.496, 21.816], [8.431, 8.034, 23.204], [6.965, 0.245, 19.919], [3.18, 6.743, 23.58], [10.18, 1.493, 23.579], [4.928, 4.249, 21.813], [10.191, 0.385, 20.045], [6.68, 9.184, 23.633], [1.299, 3.2, 17.674], [7.279, 3.088, 18.821], [3.108, 5.58, 19.863], [1.856, 8.33, 13.034], [8.017, 4.919, 13.563], [2.417, 4.09, 14.132], [5.649, 6.724, 14.2], [3.629, 1.795, 13.07], [9.302, 6.136, 12.119], [10.151, 8.092, 19.912], [-0.257, 1.696, 16.348], [8.782, 6.77, 15.626], [5.059, 5.191, 17.955], [10.121, 2.899, 19.53], [9.974, 9.708, 12.88], [5.296, 2.512, 19.606], [3.15, 6.803, 15.808], [8.122, 7.695, 12.933], [8.626, 9.474, 15.368], [5.292, 5.191, 11.88], [5.114, 3.933, 14.493], [3.213, 4.687, 15.916]]}, "run_times": ["melt and quench of 2 cells with the learned potential PET-MAD, 64 runs (162 atoms): 2,714 to 6,648 s each on 4 vCPUs (AMD EPYC, Intel Xeon).", "r²SCAN relaxation, 126 runs (162 atoms): 126 to 1,139 s each on 16 vCPUs (AMD EPYC, Intel Xeon).", "HSE06 single point, 3 runs (162 atoms): 479 to 527 s each on 16 vCPUs (AMD EPYC)."]}